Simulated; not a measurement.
{"formula": "TiV3", "space_group": "P4/nmm", "property": "plasma frequency and Fermi velocity", "method": {"name": "r²SCAN", "program": "The DFT code and BoltzTraP2 26.3.1", "known_error": "In our tests on 28 metals, its plasma frequencies missed the measured ones by 13% in the median and were mostly too high, most of all in the magnets Fe and FeSn, at 1.7 and 2.6 times the measured."}, "notes": ["BoltzTraP2 interpolated the bands from 2568 irreducible k-points. The sums over the Fermi surface are at 300 K, without spin–orbit coupling, averaged over magnetic domains. The plasma frequency is Drude's, unscreened. All electrons are taken to have one mean free path λ, which isn't calculated. Correlations that make electrons heavier are left out.", "These are the figures of the magnetic order that is given, and can change much with that order.", "The remaining notes are on the crystal's structure and ground state.", "r²SCAN can give a metal moments that are too large, or that the real one lacks, and can choose the wrong order.", "r²SCAN's large moments on V made several metals' volumes over 5% too large in our tests."], "caution": "The crystal's structure or ground state is in some doubt; see the notes after the results.", "values": {"plasma_frequency_eV": 3.41, "rms_fermi_velocity_1e5_m_per_s": 2.35, "resistivity_times_mean_free_path_1e-16_ohm_m2": 11.4, "lowest_plasma_frequency_eV": 1.96, "highest_plasma_frequency_eV": 3.94, "resistivity_times_mean_free_path_along_best_axis_1e-16_ohm_m2": 8.56, "resistivity_times_mean_free_path_along_worst_axis_1e-16_ohm_m2": 32.7}, "structure": {"origin_choice": 2, "cell": {"a": 3.057, "c": 12.605}, "sites": [["Ti", "2c", 0.25, 0.25, 0.0716], ["V", "2c", 0.25, 0.25, 0.3259], ["V", "2c", 0.25, 0.25, 0.5587], ["V", "2c", 0.25, 0.25, 0.7899]], "relaxed_in": "r²SCAN", "starting_structure": "a calculated one from the Alexandria database"}, "ground_state": {"method": "r²SCAN", "program": "dft", "energy_above_hull_meV_per_atom": 23, "magnetic_order": "antiferromagnetic"}, "notes_on_the_results": {"notes": ["The plasma frequency is 3.94 eV in the ab plane and 1.96 along c, with a root mean square of 3.41. On their own k-mesh, these sums have 1.18 states per eV and atom at the Fermi level.", "The resistivity times λ is 8.56 × 10⁻¹⁶ Ω m² in the ab plane and 32.7 along c, with a harmonic mean of 11.4.", "The remaining notes are on the crystal's structure and ground state.", "In its magnetic order, a distortion strains the crystal by up to 0.4%, which is averaged out in the structure that is given."]}, "run_times": {"this_property": ["r²SCAN single point with band energies, 16 runs (16 atoms, 400 k-points, spin-polarised): from 31 s (bands at 75 k-points) to 87 s (bands at 320 k-points) on 16 vCPUs (AMD EPYC), summing to 17 min.", "BoltzTraP2, band interpolation and Boltzmann transport, 5 runs (16 atoms): from 6 s (32 bands, 75 irreducible k-points) to 54 s (36 bands, 2,568 irreducible k-points) on 4 vCPUs (AMD EPYC), summing to 94 s.", "Together these used 4.7 vCPU-hours."]}}